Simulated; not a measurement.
{"formula": "Mg5CdS6", "space_group": "C2/m", "property": "Seebeck coefficient against doping and temperature", "of": {"carriers": "electrons"}, "method": {"name": "Boltzmann equation at a constant relaxation time, on HSE06's bands with spin–orbit coupling, as our own script fitted them to its levels and r²SCAN's", "program": "The DFT code and BoltzTraP2 26.3.1"}, "notes": ["BoltzTraP2 interpolated the bands from 490 k-points that symmetry leaves distinct, and misses further points near the edges by about 1 meV.", "Each mass is that of one parabolic band with as many electrons and the same conductivity or Seebeck coefficient.", "The values without an axis are for grains of all orientations side by side. In so low a symmetry the axes are the conductivity's principal ones, which are found anew at each doping and temperature.", "While one sign of carrier conducts, the coefficient depends on how the relaxation time changes with energy, and not on its length. The second set of values has scattering in proportion to the density of states, which in doped crystals missed measurements by more, nearly always falling short, and sometimes had the wrong sign.", "The highest power factor is sought among the dopings of 10¹⁷ to 10²¹ per cm³ that give the coefficient the carriers' own sign, and leave the Fermi level within 0.5 eV of the gap.", "Doping only moves the Fermi level in the static crystal's bands, which is crude at 10²¹ per cm³. Phonon drag and polarons are left out, and whether the crystal can be so doped or so heated isn't calculated.", "The remaining notes are on the crystal's structure and ground state.", "The gap in r²SCAN is typically 20 to 30% too narrow, by our tests."], "caution": "Some of these results are doubtful; see the notes after them.", "structure": {"cell": {"a": 6.436, "b": 11.143, "c": 6.434, "beta": 109.52}, "sites": [["Mg", "2a", 0, 0, 0], ["Mg", "4g", 0, 0.3349, 0], ["Mg", "4h", 0, 0.1674, 0.5], ["Cd", "2d", 0, 0.5, 0.5], ["S", "4i", 0.244, 0, 0.7561], ["S", "8j", 0.2448, 0.1704, 0.2466]], "relaxed_in": "r²SCAN", "starting_structure": "a calculated one from the Alexandria database"}, "values": {"net_doping_per_cm3": [1e+18, 1e+19, 1e+20, 1e+21], "seebeck_coefficient_microvolt_per_K": {"300 K": [-451, -258, -96, -22], "600 K": [-543, -347, -163, -43], "900 K": [-596, -399, -209, -63]}, "seebeck_coefficient_with_scattering_by_density_of_states_microvolt_per_K": {"300 K": [-393, -206, -65, -6], "600 K": [-490, -295, -119, -14], "900 K": [-542, -345, -159, -26]}, "seebeck_coefficient_by_axis_microvolt_per_K": {"best conducting": {"300 K": [-447, -256, -97, -27], "600 K": [-546, -349, -166, -53], "900 K": [-602, -404, -215, -77]}, "second": {"300 K": [-453, -258, -95, -23], "600 K": [-541, -345, -162, -43], "900 K": [-595, -398, -208, -59]}, "third": {"300 K": [-454, -260, -96, -13], "600 K": [-543, -346, -161, -29], "900 K": [-592, -394, -202, -46]}}, "conductivity_over_relaxation_time_1e18_per_ohm_m_s": {"300 K": [0.081, 0.81, 7.8, 61], "600 K": [0.078, 0.78, 7.6, 59], "900 K": [0.075, 0.74, 7.3, 57]}, "conductivity_over_relaxation_time_by_axis_1e18_per_ohm_m_s": {"best conducting": {"300 K": [0.085, 0.84, 8.2, 71], "600 K": [0.082, 0.81, 8.0, 70], "900 K": [0.079, 0.79, 7.8, 69]}, "second": {"300 K": [0.083, 0.83, 7.8, 62], "600 K": [0.079, 0.79, 7.6, 60], "900 K": [0.075, 0.75, 7.3, 57]}, "third": {"300 K": [0.076, 0.76, 7.5, 50], "600 K": [0.074, 0.74, 7.2, 48], "900 K": [0.07, 0.69, 6.7, 46]}}, "fermi_level_above_the_conduction_band_bottom_eV": {"300 K": [-0.07, 0.0, 0.1, 0.44], "600 K": [-0.19, -0.07, 0.08, 0.43], "900 K": [-0.34, -0.16, 0.04, 0.42]}, "conductivity_mass_in_electron_masses": {"300 K": [0.35, 0.35, 0.36, 0.46], "600 K": [0.36, 0.36, 0.37, 0.47], "900 K": [0.38, 0.38, 0.39, 0.49]}, "seebeck_mass_in_electron_masses": {"300 K": [0.72, 0.73, 0.74, 0.73], "600 K": [0.74, 0.74, 0.74, 0.72], "900 K": [0.74, 0.74, 0.74, 0.71]}, "highest_power_factor_over_relaxation_time_1e10_W_per_m_K2_s": {"300 K": 7.6, "600 K": 21, "900 K": 35}, "doping_at_that_power_factor_per_cm3": {"300 K": 6e+19, "600 K": 1e+20, "900 K": 2e+20}, "seebeck_coefficient_at_that_power_factor_microvolt_per_K": {"300 K": -130, "600 K": -137, "900 K": -147}, "gap_of_these_bands_eV": 3.06}, "ground_state": {"method": "r²SCAN", "program": "dft", "energy_above_hull_meV_per_atom": 26, "magnetic_order": "none"}, "notes_on_the_results": {"notes": ["The bands are r²SCAN's, corrected by a fit to HSE06's own levels at 40 k-points. Near the edges the fit misses a point that is left out of it by about 2 meV, on average.", "The bands have a gap of 3.06 eV, against a gap of 2.65 eV in r²SCAN with spin–orbit coupling.", "Within 0.3 eV of their bottom, the conduction bands have minima at the zone-boundary point k = (0.5, 0.5, −0.5) (2 valleys) and at the zone-boundary point k = (0, 1, 0) (one valley, 0.01 eV higher). Here k is in the reciprocal axes of the conventional cell. Valleys with a barrier of under 15 meV between them count as one."], "on_the_method": {"known_error": "In our only tests with gaps over 1 eV in r²SCAN, on three oxides and TiCoSb, whose gaps reach 2.2 eV, it fell short of all 14 measured coefficients, typically by a third."}}, "run_times": {"this_property": ["r²SCAN+SOC single point with band energies, 7 runs (12 atoms, 36 k-points): from 8 s (bands at 10 k-points) to 41 s (bands at 85 k-points) on 16 vCPUs, summing to 2.4 min.", "Gaussian-process model of a hybrid's correction to the bands, 3 runs: 1 to 2 s each on 4 vCPUs (Intel Xeon), summing to 5 s.", "HSE06+SOC single point with band energies, 2 runs (12 atoms, 3×3×3 k-mesh, light settings): 2.5 min (bands at 18 k-points) and 3.0 min (bands at 12 k-points) on 16 vCPUs.", "BoltzTraP2, band interpolation and Boltzmann transport (12 atoms, 7 bands, 490 irreducible k-points): 6 s on 4 vCPUs (Intel Xeon).", "BoltzTraP2, band interpolation and search for valleys (12 atoms, 7 bands, 490 irreducible k-points): 4 s on 4 vCPUs (Intel Xeon).", "Together these used 2.1 vCPU-hours."]}}